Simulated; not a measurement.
{"formula": "Au3NbTe4", "space_group": "P-43m", "property": "point defect", "of": {"defect": "Te vacancy"}, "method": {"name": "DD-RSH-CAM supercell at one k-point, with the atoms held where r²SCAN+rVV10 left them after a search in PBEsol, and corrected for its size", "program": "VASP 6.6.1, with our DFT code for the band gap and the permittivities, and pydefect 0.10.1 for the correction", "known_error": "Seven anion vacancies' levels were 0.2 eV from measured ones on average."}, "notes": ["Charges from +2 to −4 were calculated, in a supercell of 48 atoms whose images lie 10.8 Å apart. There, at one mean-value k-point, away from Γ, VASP relaxed 18 defect structures with PBEsol, and then, with r²SCAN+rVV10, the best at each charge that the defect held. A relaxation stops, often at its first step in the second functional, once it is predicted to gain under 4 meV more in the first or 8 meV in the second, and that gain is counted. One that runs out of steps may have up to 50 meV left. The size correction (after Kumagai and Oba) uses a static permittivity of 11.1.", "Only the nearest neighbours are listed, so longer bonds may be left out.", "The remaining notes are on the crystal's structure and ground state.", "Without spin–orbit coupling, a narrow gap in r²SCAN+rVV10 of a compound of Sb, Te, Hg or Tl can be too wide as well as too narrow."], "caution": "Some of these results are doubtful; see the notes after them.", "structure": {"cell": {"a": 6.209}, "sites": [["Au", "3c", 0, 0.5, 0.5], ["Nb", "1b", 0.5, 0.5, 0.5], ["Te", "4e", 0.2462, 0.2462, 0.2462]], "relaxed_in": "r²SCAN+rVV10", "starting_structure": "a calculated one from the Alexandria database"}, "values": {"host_band_gap_eV": 1.66, "stable_charges": [0, -1, -2], "transition_levels": [{"charges": "0/-1", "above_valence_band_eV": 1.09, "below_conduction_band_eV": 0.58}, {"charges": "-1/-2", "above_valence_band_eV": 1.51, "below_conduction_band_eV": 0.16}]}, "ground_state": {"method": "r²SCAN+rVV10", "program": "our DFT code", "energy_above_hull_meV_per_atom": 1, "magnetic_order": "none"}, "notes_on_the_results": {"notes": ["VASP then ran DD-RSH-CAM on five of the defect's structures and on the perfect cell, with the atoms held. Those are the states that were stable in r²SCAN or might become so, and the hybrid hasn't tested any other charge. The valence-band top is the perfect cell's highest level, moved by r²SCAN's step from its k-point to the true top, and the gap of 1.7 eV is DD-RSH-CAM's by our DFT code. These values leave out spin–orbit coupling, which narrows the ground state's gap by 0.09 eV. DD-RSH-CAM's share of exact exchange falls from 100% at short range to 10% at long range, which is the inverse of the crystal's electronic permittivity, and is half way between at 0.4 Å. Where a band edge is made of d levels whose shell isn't full, DD-RSH-CAM's gap can be far too wide: by 1 to 3 eV in the monoxides from MnO to NiO (Liu et al., 2020, J. Phys.: Condens. Matter 32, 015502). In our tests it is 0.7 eV too wide in TiO₂, whose shell is empty, and in LiCoO₂, whose cobalt has no moment, it is 6.5 eV where HSE06 gives 4.2.", "As the Fermi level rises through the gap, the defect's charge goes from 0 to −1, then −2. (0/−1) lies 1.09 eV above the valence-band top and 0.58 eV below the conduction-band bottom. (−1/−2) lies 1.51 eV above the valence-band top and 0.16 eV below the conduction-band bottom. No positive state was found to be stable in the gap (though the crossing (+1/0) lies only 0.25 eV inside the valence band).", "Counting from the valence-band top, the study from r²SCAN+rVV10's energies, in HSE06's gap of 1.6 eV, has (0/−1) at 0.92 eV; (−1/−2) at 1.24 eV. That puts (0/−1) 0.66 eV and (−1/−2) 0.33 eV below HSE06's conduction-band bottom.", "At a charge of 0, one Au atom nearby moves 1.1 Å towards the site, and then has 1 Nb at 2.75 Å, 2 Au at 2.86 Å and 3 Te at 2.90 to 3.21 Å, while 2 other Au atoms move 0.7 Å towards the site. At a charge of −1, with one unpaired electron and 44% of the atoms' spin on one Nb, one Au atom nearby moves 1.1 Å towards the site, and then has 1 Nb at 2.79 Å, 2 Au at 2.84 Å and 3 Te at 2.93 to 3.20 Å, while 2 other Au atoms move 0.7 Å towards the site. At a charge of −2, its 3 nearest Au (at first 2.70 Å away) move about 0.8 Å inwards, and its nearest Nb (at first 2.73 Å away) moves about 0.05 Å outwards.", "At a charge of −3, DD-RSH-CAM leaves a force of 0.8 eV/Å, net of any in the perfect cell, on an atom of a localised state that misses being stable by 0.31 eV, so that state might gain up to some tenths of an eV by relaxing.", "That near the conduction-band bottom, and at so high a charge, (−1/−2) may not lie in the gap at all, given the error of the correction for the cell's size."]}, "run_times": {"this_property": ["Our DFT code, r²SCAN DFPT permittivity and Born charges with their ground state (8 atoms, 5×5×5 k-mesh, further k-points of its own for the field's response): 20 s on 16 vCPUs (AMD EPYC).", "Our DFT code, RPA@r²SCAN dielectric matrix at one q-point with its ground state (8 atoms, 4 k-points, 998 empty bands, 150 eV screening cutoff): 18 s on 16 vCPUs (Intel Xeon).", "Our DFT code, DD-RSH-CAM single point (8 atoms, 54 k-points): 55 s on 16 vCPUs (Intel Xeon).", "Our DFT code, DD-RSH-CAM's screened stand-in single point with band energies (8 atoms, 54 k-points, bands at 4 k-points): 2.2 min on 16 vCPUs (Intel Xeon).", "Our DFT code, r²SCAN single point, 2 runs (8 atoms): 8 s (54 k-points) and 11 s (256 k-points) on 4 vCPUs (AMD EPYC).", "Our DFT code, r²SCAN single point with band energies, 2 runs (8 atoms, 54 k-points): 11 s (bands at 14 k-points) and 13 s (bands at 19 k-points) on 4 vCPUs (AMD EPYC).", "Our DFT code, HSE06 single point with band energies (8 atoms, 54 k-points, bands at 4 k-points): 65 s on 16 vCPUs (AMD EPYC).", "Our DFT code, r²SCAN single point with band energies (8 atoms, 5×5×5 k-mesh, bands at 4 k-points): 12 s on 4 vCPUs (AMD EPYC).", "Our DFT code, r²SCAN DFPT Γ-point phonons, permittivity and Born charges with their ground state (8 atoms, 5×5×5 k-mesh, further k-points of its own for the field's response): 48 s on 16 vCPUs (AMD EPYC).", "pydefect, finite-size charge corrections, 27 runs: 2 to 3 s each on 4 vCPUs, summing to 64 s.", "Its runs, timed or not, include those on the perfect crystal, and the semilocal search for the defect's structures."]}}